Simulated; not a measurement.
{"step": "CHCHCHC(CH)CHC* + O* → CCHCHC(CH)CHC* + OH*", "face": "Ru(0001)", "about": "Part of a network of reactions for the thermal atomic layer deposition of Ru on itself. The slab was cut from the crystal at rev-vdW-DF2's lattice (a = 2.711, c = 4.276 Å), and is 6.4 Å thick, with its lowest 50% of atoms held. In rev-vdW-DF2's tests of this slab with Cl, CO and an adatom, a finer k-mesh than the energies' moved an energy of adsorption by up to 0.01 eV (0.5%), a wider cell (where the site was the same) by 0.01 eV (0.6%), and more held layers by 0.07 eV (3.3%), where the percentages are of those energies' mean size.", "method": "Plane-wave PAW DFT in our DFT code. rev-vdW-DF2 made the structures and vibrations, from starts that learned potentials proposed, and r²SCAN+rVV10, optB88-vdW and RPBE are single points on those structures. optB88-vdW is close kin to rev-vdW-DF2, so their agreement shows little, and RPBE has no dispersion, so it binds large fragments too weakly. A star marks what is adsorbed. Each fragment is alone in its cell on a clean face, where a film that grows is crowded and rough. Energies are electronic, with no zero-point energy unless they say so. The slab is Ru64, with its lowest 32 atoms held, in a cell of 1.02 nm² by 25 Å, with a dipole correction. Its k-mesh is 2×2 shifted for structures and 3×3 shifted for energies, which are extrapolated from a Gaussian smearing of 0.2 eV. Each energy had a search for lower electronic states. rev-vdW-DF2's also tested for a magnet, and the other methods have spin only where it found one. Wavenumbers are with the slab held still, so by the reduced mass the stretch of a bond to one of its atoms is too low, by up to about half where that atom is much the lighter. Reactants and products are each at their lowest found, and apart, from runs that aren't among those timed here. Atoms count as bonded within 1.22 times the sum of their covalent radii plus 0.1 Å, and hollows of different stacking aren't told apart.", "search": "The learned potential PET-MAD began 18 scans and 40 guesses with the bonds half made, and refined the lowest, which it also tried at 24 other places. Another learned potential climbed from 32 copies of the lowest tops. DFT tried 4 of the lowest paths, and a lower one may exist. Moves between sites and conformers are taken to be faster than the step. One calculator jumped between all these structures, which is the likely cause of any warning on its trajectory's energy.", "known_errors": ["Against 15 barriers of small molecules on Ru, Rh, Ir and NiAl, derived from measurements (three are those of functionals that match molecular beams, one of them RPBE), the mean absolute error was 0.41 eV (46% of the mean size) in rev-vdW-DF2, 0.50 (55%) in r²SCAN+rVV10, 0.35 (39%) in optB88-vdW and 0.16 (18%) in RPBE. On average rev-vdW-DF2 put the 7 from the gas 0.56 eV (77%) too low, the 5 splittings on the surface 0.29 eV (31%) too low and the 3 recombinations 0.28 eV (22%) too high. In rev-vdW-DF2, 29 differences between them of over 0.2 eV (0.87 on average) were 58% off, and 86% had the right sign. So rev-vdW-DF2 missed our pass mark (0.2 eV and 25%, with differences under 50% off and 85% right in sign). RPBE met it. Trends between faces are barely tested. No measured case had a halogen, a precursor or a large ligand, or was on Mo or a silicide.", "A random 162 steps were searched again on PET-MAD alone, about three times as hard and from another seed. In rev-vdW-DF2 its top was over 0.1 eV lower (about 14% of a typical barrier) in 24, and that much higher in 11. Only 10 of the lower ones were converged saddles that lead to the products, and those were at most 0.5 eV lower.", "As a test of the program alone, VASP made r²SCAN+rVV10 single points on the same structures for 1099 steps of smaller fragments without spin. Its barriers differed from our DFT code's by a mean 0.004 eV (0.6% of their mean size), and by at most 0.03."], "outcome": "The top is a saddle that was converged on DFT's forces, with a negative curvature along its mode. DFT relaxations from its two sides gave the structures before and after it. Those could stop at 0.05 eV/Å, so either may be a shelf and no true minimum.", "top_above_the_reactants_eV": {"rev-vdW-DF2": 1.54, "r²SCAN+rVV10": 1.67, "optB88-vdW": 1.59, "RPBE": 1.55, "range": "0.13 eV, 8% of their mean size (0.13 eV without RPBE)"}, "reaction_energy_eV": {"rev-vdW-DF2": 0.39, "r²SCAN+rVV10": 0.43, "optB88-vdW": 0.38, "RPBE": 0.34, "range": "0.09 eV, 23% of their mean size (0.05 eV without RPBE)", "signs": "agree"}, "rates": {"about": "By transition-state theory, at kT/h over the highest in free energy of the top and the two sides, with no tunnelling, diffusion or count of equivalent paths. Where two fragments meet, a constant is per site, and is to be multiplied by both coverages. The adsorbate's atoms vibrate harmonically on a rigid slab, with imaginary modes and those under 50 cm⁻¹ raised to that, which understates the entropy of what is loosely bound.", "°C": [200, 300, 400], "forward": {"rev-vdW-DF2_zero_point_change_to_the_top_eV": -0.12, "rev-vdW-DF2_prefactor_over_the_top_at_300_°C_per_s": "1.4e+13", "log10_rate_constant_per_s": {"rev-vdW-DF2": [-2.0, 0.7, 2.6], "r²SCAN+rVV10": [-3.4, -0.4, 1.6], "optB88-vdW": [-2.6, 0.2, 2.2], "RPBE": [-2.1, 0.6, 2.5], "range": [1.4, 1.1, 1.0], "range_without_RPBE": [1.4, 1.1, 1.0]}}, "backward": {"rev-vdW-DF2_zero_point_change_to_the_top_eV": -0.13, "rev-vdW-DF2_prefactor_over_the_top_at_300_°C_per_s": "4.8e+12", "log10_rate_constant_per_s": {"rev-vdW-DF2": [1.7, 3.7, 5.0], "r²SCAN+rVV10": [0.8, 2.9, 4.4], "optB88-vdW": [1.2, 3.2, 4.6], "RPBE": [1.1, 3.2, 4.6], "range": [0.9, 0.8, 0.6], "range_without_RPBE": [0.9, 0.8, 0.6]}}}, "in_rev-vdW-DF2": {"apart": {"CHCHCHC(CH)CHC*": "C to 3 Ru (×3); C to 1 Ru (×4); H to 1 Ru", "O*": "O to 3 Ru", "CCHCHC(CH)CHC*": "C to 3 Ru (×3); C to 1 Ru (×4)", "OH*": "O to 3 Ru"}, "along_the_path": {"before": {"eV_against_the_top_on_the_structures_mesh": -1.1, "parting_C11–H12_Å": 1.14, "forming_H12–O13_Å": 2.44, "bonded": "C to 3 Ru (×3); C to 1 Ru (×4); O to 3 Ru"}, "top": {"eV_against_the_top_on_the_structures_mesh": 0.0, "parting_C11–H12_Å": 1.56, "forming_H12–O13_Å": 1.33, "bonded": "C to 3 Ru (×3); C to 1 Ru (×4); H to 1 Ru; O to 3 Ru"}, "after": {"eV_against_the_top_on_the_structures_mesh": -0.93, "parting_C11–H12_Å": 3.04, "forming_H12–O13_Å": 0.98, "bonded": "C to 3 Ru (×3); C to 1 Ru (×4); O to 2 Ru"}}, "at_the_top": {"bonds_to_the_slab_Å": {"C1–Ru(s)": [1.97, 2.04, 2.1], "C2–Ru(s)": [2.22], "C4–Ru(s)": [2.21], "C5–Ru(s)": [2.05, 2.13, 2.27], "C7–Ru(s)": [2.24], "C9–Ru(s)": [2.25], "C11–Ru(s)": [2.06, 2.08, 2.12], "H12–Ru(s)": [1.83], "O13–Ru(s)": [2.04, 2.15, 2.17]}, "own_bonds_Å": {"C1–C2": 1.43, "C2–C4": 1.47, "C4–C5": 1.48, "C4–C7": 1.44, "C7–C9": 1.49, "C9–C11": 1.43}, "bader_charge_e": -2.1, "bader_charges_e": {"C1": -0.48, "C2": -0.09, "C4": -0.04, "C5": -0.41, "C7": -0.1, "C9": -0.08, "C11": -0.56, "O13": -0.9}, "work_function_eV": {"clean": 5.3, "with_it": 4.66}, "d_band_centre_of_the_bonded_atoms_when_clean_eV": -1.46, "largest_move_of_a_slab_atom_Å": 0.17, "wavenumbers_cm-1": "1561i 195 246 276 285 308 344 364 410 424 441 451 473 492 507 526 573 588 651 699 722 762 799 819 857 986 1036 1110 1139 1148 1251 1271 1299 1361 1518 2677 3004 3025 3057", "structure_Å": "C1 0.00 0.00 1.31; C2 -1.17 -0.17 2.11; H3 -1.32 -0.97 2.84; C4 -1.99 1.04 2.14; C5 -1.35 2.24 1.55; H6 -1.44 3.22 2.11; C7 -3.42 1.09 2.26; H8 -3.88 2.01 2.64; C9 -4.30 -0.12 2.16; H10 -4.18 -0.94 2.87; C11 -5.48 0.07 1.38; H12 -6.34 -1.17 1.76; O13 -6.72 -2.41 1.44; Ru(s) -1.45 -0.79 0.00; Ru(s) 1.31 -0.78 0.07; Ru(s) 0.00 1.65 0.12; Ru(s) -2.82 1.59 0.16; Ru(s) -1.42 3.92 0.02; Ru(s) -4.08 -0.77 0.02; Ru(s) -6.88 -0.73 0.07; Ru(s) -5.50 1.64 0.06; Ru(s) -8.21 -3.09 0.05; Ru(s) -5.43 -3.16 0.05"}}, "run_times": ["a search for a fragment's poses with the learned potential PET-MAD (76 atoms): 210 s on 16 vCPUs (AMD EPYC).", "a search for a step's saddles with the learned potential PET-MAD (77 atoms): 1,138 s on 16 vCPUs (AMD EPYC).", "rev-vdW-DF2 search for a saddle and its ends in our DFT code, with the learned potential PET-MAD choosing the steps, 2 runs (77 atoms): 298 to 492 s each on 16 vCPUs (AMD EPYC).", "rev-vdW-DF2 relaxation of a slab in our DFT code (64 atoms): 29 s on 16 vCPUs (AMD EPYC).", "rev-vdW-DF2 single point on a slab in our DFT code, with a search for lower electronic states, 3 runs (64 to 77 atoms): 18 to 319 s each on 16 vCPUs (AMD EPYC).", "r²SCAN+rVV10 single point on a slab in our DFT code, with a search for lower electronic states, 2 runs (64 to 77 atoms): 115 to 126 s each on 16 vCPUs (AMD EPYC).", "optB88-vdW single point on a slab in our DFT code, with a search for lower electronic states, 2 runs (64 to 77 atoms): 35 to 48 s each on 16 vCPUs (AMD EPYC).", "RPBE single point on a slab in our DFT code, with a search for lower electronic states, 2 runs (64 to 77 atoms): 31 to 41 s each on 16 vCPUs (AMD EPYC).", "searches for saddles and their ends with a learned potential, and not DFT (77 atoms): 11 s on one shared H100.", "rev-vdW-DF2 force constants of an adsorbate by finite differences in our DFT code, 3 runs (77 atoms): 285 to 426 s each on 16 vCPUs (AMD EPYC)."]}